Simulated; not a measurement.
{"formula": "C10H14O2", "space_group": "P2_1", "property": "band gap", "method": {"name": "HSE06, without phonons or spin–orbit coupling, but for the values that name the coupling", "program": "dft", "known_error": "In our tests on crystals of molecules or rare-gas atoms, HSE06's gap was 2 to 4.6 eV narrower than our G₀W₀'s and 3.8 narrower than one measured band gap, though 0.3 above one edge of absorption."}, "notes": ["Coordinates of k are in the reciprocal axes of the conventional cell."], "structure": {"cell": {"a": 7.006, "b": 6.296, "c": 9.92, "beta": 92.01}, "sites": [["C", "2a", 0.1879, 0, 0.3668], ["C", "2a", 0.1916, 0.2293, 0.4128], ["C", "2a", 0.1965, 0.7497, 0.1679], ["C", "2a", 0.2026, 0.9795, 0.2149], ["C", "2a", 0.2216, 0.8778, 0.9254], ["C", "2a", 0.2306, 0.7147, 0.0205], ["C", "2a", 0.2544, 0.8399, 0.7898], ["C", "2a", 0.2744, 0.5106, 0.9752], ["C", "2a", 0.2948, 0.6349, 0.7468], ["C", "2a", 0.3053, 0.4696, 0.8405], ["H", "2a", 0.0701, 0.3169, 0.3688], ["H", "2a", 0.0575, 0.6814, 0.1924], ["H", "2a", 0.0562, 0.9239, 0.3979], ["H", "2a", 0.085, 0.0702, 0.1675], ["H", "2a", 0.1879, 0.2397, 0.5223], ["H", "2a", 0.189, 0.0383, 0.9568], ["H", "2a", 0.2484, 0.9686, 0.7168], ["H", "2a", 0.2864, 0.3817, 0.0478], ["H", "2a", 0.3024, 0.6579, 0.2272], ["H", "2a", 0.3219, 0.3082, 0.3813], ["H", "2a", 0.3217, 0.7141, 0.5553], ["H", "2a", 0.3357, 0.0546, 0.1847], ["H", "2a", 0.3421, 0.3113, 0.8068], ["H", "2a", 0.4612, 0.9515, 0.4188], ["O", "2a", 0.3266, 0.5872, 0.6158], ["O", "2a", 0.3388, 0.883, 0.4362]], "relaxed_in": "r²SCAN+rVV10", "starting_structure": "a measured one from the Crystallography Open Database"}, "values": {"band_gap_eV": 4.89, "gap_type": "direct", "valence_top_at": "zone-boundary point k = (0.5, 0, 0)", "conduction_bottom_at": "zone-boundary point k = (0.5, 0, 0)", "least_direct_gap_eV": 4.89, "band_gap_with_spin_orbit_eV": 4.89}, "ground_state": {"method": "r²SCAN+rVV10", "program": "dft", "energy_above_hull_meV_per_atom": 120, "band_gap_eV": 4.06, "magnetic_order": "none"}, "notes_on_the_results": {"notes": ["Spin–orbit coupling doesn't change the gap in r²SCAN on this structure, and so is taken not to change HSE06's."]}, "run_times": {"this_property": ["HSE06 single point with band energies (52 atoms, 18 k-points, bands at 6 k-points): 27 s on 16 vCPUs (AMD EPYC).", "r²SCAN single point, 2 runs (52 atoms): 8 s (24 k-points) and 10 s (90 k-points) on 16 vCPUs (AMD EPYC).", "r²SCAN single point with band energies, 2 runs (52 atoms, 24 k-points): 10 s (bands at 20 k-points) and 26 s (bands at 74 k-points) on 16 vCPUs (AMD EPYC).", "r²SCAN+SOC single point with band energies (52 atoms, 24 k-points, with a search for the band edges over many further k-points): 98 s on 16 vCPUs (AMD EPYC).", "Together these used 48 vCPU-minutes.", "Of these, the runs added for a study of the band edges with spin–orbit coupling (methods run: r²SCAN, r²SCAN+SOC) used 41 vCPU-minutes.", "A calculation may also rest on runs that weren't added for it."]}}